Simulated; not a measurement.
{"formula": "C13H15N3S", "space_group": "Cc", "property": "relaxed structure and formation energy", "method": {"name": "r²SCAN+rVV10", "program": "dft", "known_error": "On molecular and organic crystals with hydrogen in our tests, none with a Hubbard U, it put 14 formation energies 0.1 eV per atom below their measured enthalpies, and made volumes 5% too small, on average. Its competing phases and elements may have used any of our builds. Put on one zero, their energies agreed within 0.13 meV per atom in nine of ten, but about one magnetic run in fifty ended in another state."}, "notes": ["The hull is built from a list of measured and predicted phases of these elements, in the same method. Most of those were relaxed by a learned potential and then loosely by DFT, which in a few left the potential's cell as it was.", "The formation energy leaves out zero-point energy, which matters with so much hydrogen.", "The cohesive energy is relative to free atoms, and not to free molecules.", "An organic compound can lie far above the hull and still keep, since its bonds change only over high barriers.", "The groups are judged by their atoms' distances, and leave out bonds to metals.", "A label such as C1 counts that element's sites, in the structure's order.", "The formation energy is relative to graphite, H₂ molecules, N₂ molecules and orthorhombic S₈.", "Our list of phases has no other structure of this formula, so none was compared.", "In a crystal of molecules, the gap in r²SCAN+rVV10 was typically 35 to 45% narrower than by G₀W₀ in our tests."], "structure": {"cell": {"a": 17.258, "b": 5.054, "c": 14.587, "beta": 112.83}, "sites": [["C", "4a", 0, -0.0051, 0], ["C", "4a", 0.0115, 0.1716, 0.1573], ["C", "4a", 0.0328, 0.1831, 0.0746], ["C", "4a", 0.1086, 0.4683, 0.7544], ["C", "4a", 0.1138, 0.3373, 0.8401], ["C", "4a", 0.1661, 0.1309, 0.9012], ["C", "4a", 0.226, 0.0175, 0.3876], ["C", "4a", 0.2453, 0.2759, 0.5448], ["C", "4a", 0.273, 0.2321, 0.459], ["C", "4a", 0.3277, 0.2039, 0.2894], ["C", "4a", 0.4239, 0.2937, 0.089], ["C", "4a", 0.4457, 0.3001, 0.0068], ["C", "4a", 0.4568, 0.4776, 0.1648], ["H", "4a", 0.0159, 0.0033, 0.9352], ["H", "4a", 0.0726, 0.3387, 0.0661], ["H", "4a", 0.1436, 0.4521, 0.7077], ["H", "4a", 0.153, 0.0907, 0.9667], ["H", "4a", 0.1788, 0.3293, 0.518], ["H", "4a", 0.2544, 0.0987, 0.5907], ["H", "4a", 0.2665, 0.4178, 0.4179], ["H", "4a", 0.282, 0.4353, 0.5922], ["H", "4a", 0.3033, 0.4051, 0.2831], ["H", "4a", 0.3406, 0.1893, 0.488], ["H", "4a", 0.3437, 0.1592, 0.2258], ["H", "4a", 0.3847, 0.1843, 0.3564], ["H", "4a", 0.3815, 0.1422, 0.0948], ["H", "4a", 0.4206, 0.1563, 0.9475], ["H", "4a", 0.4419, 0.4722, 0.2302], ["N", "4a", 0.011, 0.3774, 0.3049], ["N", "4a", 0.0446, 0.3573, 0.2355], ["N", "4a", 0.0525, 0.442, 0.8676], ["S", "4a", 0.2494, 0.0396, 0.7826]], "relaxed_in": "r²SCAN+rVV10", "before_relaxation": {"source": "a measured one from the Crystallography Open Database", "space_group": "Cc", "cell": {"a": 17.647, "b": 5.068, "c": 14.777, "beta": 112.23}, "sites": [["C", "4a", 0, 0.0056, 0], ["C", "4a", 0.0128, 0.1757, 0.1567], ["C", "4a", 0.0331, 0.1899, 0.0745], ["C", "4a", 0.1086, 0.4663, 0.7525], ["C", "4a", 0.1145, 0.3386, 0.8376], ["C", "4a", 0.1662, 0.1321, 0.8983], ["C", "4a", 0.2254, 0.0129, 0.385], ["C", "4a", 0.2457, 0.2687, 0.5416], ["C", "4a", 0.2722, 0.225, 0.4558], ["C", "4a", 0.3263, 0.1913, 0.2871], ["C", "4a", 0.4259, 0.3028, 0.089], ["C", "4a", 0.4467, 0.3119, 0.0069], ["C", "4a", 0.4592, 0.4837, 0.1646], ["H", "4a", 0.0116, 0.014, 0.9473], ["H", "4a", 0.0684, 0.32, 0.07], ["H", "4a", 0.1363, 0.4549, 0.7122], ["H", "4a", 0.1523, 0.098, 0.9555], ["H", "4a", 0.1871, 0.318, 0.5204], ["H", "4a", 0.2544, 0.109, 0.5784], ["H", "4a", 0.2682, 0.387, 0.4202], ["H", "4a", 0.275, 0.413, 0.5812], ["H", "4a", 0.3044, 0.366, 0.2838], ["H", "4a", 0.3277, 0.183, 0.4756], ["H", "4a", 0.3432, 0.1648, 0.2331], ["H", "4a", 0.3726, 0.1704, 0.3474], ["H", "4a", 0.3861, 0.168, 0.0935], ["H", "4a", 0.4253, 0.191, 0.955], ["H", "4a", 0.4473, 0.475, 0.2179], ["N", "4a", 0.0141, 0.3765, 0.3044], ["N", "4a", 0.0462, 0.3595, 0.2347], ["N", "4a", 0.0554, 0.4429, 0.8666], ["S", "4a", 0.2489, 0.0476, 0.7812]]}}, "values": {"formation_energy_eV_per_atom": 0.004, "energy_above_hull_meV_per_atom": 220, "cohesive_energy_eV_per_atom": 4.77, "band_gap_eV": 2.82, "gap_is_direct": false, "least_direct_gap_eV": 2.87, "density_g_per_cm3": 1.39, "volume_Å3_per_atom": 9.16, "magnetic_order": "none", "covalent_groups_of_non_metals_per_formula_unit": {"C13H15N3S": 1}, "dimensions_of_bonding": 0, "is_polar": true, "nearest_neighbours_Å": {"C–H": 1.07, "N–N": 1.29, "C–C": 1.35, "C–N": 1.36, "C–S": 1.75}, "neighbours": {"C1, C3, C6, C11, C12 and C13": "1 H at 1.08 Å and 2 C at 1.35 to 1.44 Å (C–C–C 119 to 130°)", "C2 and C5": "2 C at 1.39 to 1.44 Å and 1 N at 1.37 to 1.41 Å", "C4": "1 H at 1.07 Å, 1 N at 1.36 Å and 1 C at 1.39 Å (N–C–C 105°)", "C7": "2 C at 1.35 and 1.50 Å (122° apart) and 1 S at 1.75 Å", "C8": "3 H at 1.09 Å and 1 C at 1.52 Å", "C9": "2 H at 1.09 and 1.10 Å (104° apart) and 2 C at 1.50 and 1.52 Å (C–C–C 115°)", "C10": "3 H at 1.09 Å and 1 S at 1.80 Å", "H1, H2, H3, H4, H5, H6, H7, H8, H9, H10, H11, H12, H13, H14 and H15": "1 C at 1.07 to 1.10 Å", "N1": "2 N at 1.29 and 1.35 Å (108° apart)", "N2": "1 N at 1.35 Å and 2 C at 1.36 and 1.41 Å", "N3": "1 N at 1.29 Å and 1 C at 1.37 Å (N–N–C 110°)", "S": "2 C at 1.75 and 1.80 Å (105° apart)"}, "lowest_mixture_of_other_formulas": [{"formula": "C", "share_of_atoms": 0.375}, {"formula": "(NH4)2S", "space_group": "Fm-3m", "share_of_atoms": 0.344, "formation_energy_eV_per_atom": -0.377, "structure_is_from": "OQMD"}, {"formula": "CH4", "space_group": "I-43m", "share_of_atoms": 0.156, "formation_energy_eV_per_atom": -0.258, "structure_is_from": "the Materials Project"}, {"formula": "NH3", "space_group": "P2_13", "share_of_atoms": 0.125, "formation_energy_eV_per_atom": -0.365, "structure_is_from": "the Materials Project"}], "energy_above_that_mixture_meV_per_atom": 220}, "measured": ["Measured at 100 K: a = 17.647 Å, b = 5.068 Å, c = 14.777 Å and β = 112.23° (Lumpi et al., Crystal Growth & Design, 2014; COD 4510215). The relaxed volume is 4.2% smaller. In the measured cell, the relaxed fractional coordinates put every atom but H within 0.08 Å of its measured place, and every H within 0.26 Å. A measured place of H is often rough, above all where it was found with X-rays, which hardly see H and put it too near the atom that it is bonded to."], "notes_on_the_results": {"notes": ["DFT reaches this structure both by itself and after a learned potential has taken the relaxation's first steps. No distortion of lower symmetry was looked for, except any that an order of spins or orbitals brings, so the crystal may be unstable against one.", "The strongest bonds, judged by their lengths, form separate C₁₃H₁₅N₃S groups, and the shortest contact between those is H–H at 2.12 Å. Between atoms other than H it is C–N at 3.21 Å.", "No moments survive from a start with parallel spins.", "The band gap is indirect, from a point near k = (1, 0.28, 0) to the zone-boundary point k = (1, 0, 0). The least direct gap lies at the zone-boundary point k = (1, 0, 0). Here k is in the reciprocal axes of the conventional cell."]}, "run_times": {"relaxation_and_ground_state": ["The learned potential PET-MAD, first guess at the structure, which DFT may not use (64 atoms): 51 s on 4 vCPUs (AMD EPYC).", "r²SCAN+rVV10 single point, 2 runs (64 atoms, 25 k-points, spin-polarised): 21 to 23 s each on 16 vCPUs (AMD EPYC).", "r²SCAN+rVV10 relaxation, 3 runs (64 atoms): from 35 s (16 k-points, 13 steps) to 50 s (25 k-points, 13 steps) on 16 vCPUs, summing to 2.0 min.", "r²SCAN+rVV10 single point with band energies, 3 runs (64 atoms, 25 k-points): from 16 s (bands at 15 k-points) to 36 s (bands at 63 k-points) on 16 vCPUs (AMD EPYC), summing to 70 s.", "Together these used 66 vCPU-minutes."]}}